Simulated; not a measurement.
{"formula": "BaF2", "space_group": "Pnma", "property": "surface energy and band edges", "of": {"face": "(0 0 1)", "termination": "F, with Ba at 0.42 Å beneath it as cut"}, "method": {"name": "r²SCAN on a slab, with HSE06 for the band edges that are marked so", "program": "dft", "known_error": "In our tests on ten faces, ionisation energies were on average 0.4 eV off in HSE06 and 0.8 in r²SCAN, and up to 1.1 and 1.7 too low (MgO), and seven faces' affinities 0.3 and 0.4 eV off on average, and up to 0.9 and 1.2; the surface energy is untested."}, "notes": ["The cut breaks 22.2 Ba–F (2.60 to 3.02 Å) bonds per nm², for the two new faces together.", "The slab is bare and stoichiometric. A learned potential (PET-OMat) chose its cut and starting positions, from which r²SCAN relaxed it, with its middle held. A reconstruction may have been missed.", "The remaining notes are on the crystal's structure and ground state.", "A real form can lie above another if it is made at high pressure or temperature. DFT can also misrank two forms, as r²SCAN puts rutile above anatase, and hcp Co above bcc.", "The gap of a halide in r²SCAN is typically 25 to 35% too narrow, by our tests."], "caution": "Some of these results are doubtful; see the notes after them.", "values": {"surface_energy_J_per_m2": 0.52, "ionisation_energy_eV": 6.97, "electron_affinity_eV": -0.78, "ionisation_energy_hse06_eV": 7.98, "electron_affinity_hse06_eV": -1.14, "tensile_surface_stress_averaged_over_directions_N_per_m": -0.6, "outer_atoms_move_out_from_slab_middle_A": {"F": -0.17}}, "measured": ["Measured on BaF2 (fluorite, Fm-3m): surface energy 0.28 J/m² (controlled cleavage).", "Measured on BaF2 (Fm-3m): surface energy 0.28 J/m² (single crystal, solid-vapour)."], "structure": {"cell": {"a": 6.692, "b": 4.042, "c": 7.929}, "sites": [["Ba", "4c", 0.2492, 0.25, 0.1161], ["F", "4c", 0.3578, 0.25, 0.4308], ["F", "4c", 0.4699, 0.25, 0.8305]], "relaxed_in": "r²SCAN", "starting_structure": "a calculated one from the Materials Project", "slab": {"atoms": 36, "thickness_A": 23.8, "surface_cell": {"a": 4.04, "b": 6.69, "gamma": 90.0}}}, "ground_state": {"method": "r²SCAN", "program": "dft", "energy_above_hull_meV_per_atom": 20, "magnetic_order": "none"}, "notes_on_the_results": {"notes": ["The slab's lowest empty level lies 1.2 eV below the crystal's conduction band. It isn't counted as a state of the face, since it is bound by under 0.7 eV, if at all, and so probably spreads into the vacuum.", "The gap is wider than any in our tests, so the band edges may be off by more than in those.", "The remaining notes are on the crystal's structure and ground state.", "The crystal lies 20 meV per atom above another structure of this formula, a measured one (COD 9009004) in space group Fm-3m."]}, "run_times": {"this_property": ["The learned potential PET-OMat, first guess at the structure, which DFT may not use (12 atoms): 8 s on 4 vCPUs (AMD EPYC).", "The learned potential PET-OMat, screening and relaxations of candidate slabs, 3 runs (at most 128 atoms): from 24 s (1 face) to 4.1 min (13 faces) on 16 vCPUs (AMD EPYC), summing to 5.1 min.", "r²SCAN relaxation in a fixed cell, 6 runs (cell with vacuum): from 7 s (24 atoms, 12 k-points, 6 steps) to 30 s (60 atoms, 6 k-points, 5 steps) on 16 vCPUs, summing to 1.7 min.", "r²SCAN single point, 3 runs (cell with vacuum): from 7 s (36 atoms, 9 k-points) to 12 s (60 atoms, 9 k-points) on 16 vCPUs (AMD EPYC), summing to 26 s.", "r²SCAN single point, 9 runs: from 7 s (12 atoms, 60 k-points) to 79 s (36 atoms, 15 k-points, cell with vacuum) on 4 vCPUs (Intel Xeon), summing to 4.5 min.", "r²SCAN single point with band energies, 3 runs (cell with vacuum): from 42 s (36 atoms, 15 k-points, bands at 26 k-points) to 72 s (60 atoms, 9 k-points, bands at 16 k-points) on 16 vCPUs (Intel Xeon), summing to 2.9 min.", "r²SCAN single point with band energies (12 atoms, 45 k-points, bands at 1 k-point): 5 s on 4 vCPUs (Intel Xeon).", "HSE06 single point (12 atoms, 45 k-points): 10 s on 16 vCPUs (AMD EPYC).", "HSE06 single point, 3 runs (cell with vacuum): from 15 s (24 atoms, 6 k-points) to 46 s (36 atoms, 4 k-points) on 16 vCPUs, summing to 88 s.", "Together these used 3.5 vCPU-hours.", "These runs were for 3 cuts of its faces together."]}}